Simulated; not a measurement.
{"material": "amorphous SiO₂/largely crystalline HfO₂ with an oxide layer of 50% Gd and 50% Ta", "family": "dipole layers between amorphous silica and largely crystalline hafnia", "design": {"dopant": "Gd", "codopant": "Ta", "share": 50}, "added_cations_1e14_per_cm2": {"Gd": 3.63, "Ta": 3.63}, "method": "Learned potentials made this structure. NEP89 quenched the two films, and PET-MAD relaxed them, and then, with every mass set to 25 u, melted the middle of the stack at 5000 K, held it at 3200 K for 4.5 ps, cooled it to 1400 K in 9 ps and then to 100 K, and relaxed it. r²SCAN in VASP at 420 eV (PAW, Γ point, dipole correction) then relaxed it for up to 12 steps, towards 0.12 eV/Å. Atoms tagged 0 stayed where the potentials put them, and those tagged 2 moved as one body. A threshold shift is the vacuum step of a blank, which is the same stack with a layer of HfO₂, less this stack's. The learned potential is poor for open 4f shells, so it melted Y in place of Gd, and only the DFT relaxation tells the two apart. There Gd is trivalent, with its 4f electrons held in the core, so their levels are left out of the gap. Our DFT code has no PAW file of Eu, Gd or Yb with 4f in the core, so VASP calculated these cells. The undoped ones are our DFT code's.", "check_against_measurements": "This method missed its check: for six elements, differences between mean shifts were 0.32 V off, where 0.25 was allowed and predicting no change gives 0.44. That supports a large change's direction, and not its size. The other quantities are unchecked. Measured with Gd alone, in other stacks: about −0.35 V from a cap of unknown dose, though +0.11 V without the gate's silicon overlayer (Caraveo-Frescas et al., Applied Physics Letters, 2012).", "limits": "There is no silicon channel, gate metal or fixed charge, and the layer was put at the interface by hand. The potentials have no explicit long-range electrostatics. PET-MAD's energies favour large dipoles more than r²SCAN's do, so it probably exaggerates differences between layers. The slab's free faces can set its gap. The melt's height is fixed by an assumed volume for each oxide, which the added thickness mostly repeats.", "note": "This is one small glass. Its step scatters from glass to glass by 0.6 to 1.2 V, depending on the layer, so only the mean of many is a prediction. A state's shares are of its weight inside VASP's PAW spheres, and another division would give other shares.", "zero_of_the_shifts": "The blank only adds HfO₂ to HfO₂, which should shift nothing, yet its vacuum step lies 0.26 ± 0.05 V from that of the stack with no layer, for an unknown cause. So the zero of these shifts is unsure by about that much, and those from the blank were mostly more negative than the measured ones. This layer's mean shift is negative from the blank and positive from the stack with no layer, so the calculation doesn't show which way it moves a threshold.", "threshold_shift_of_all_cells_V": {"mean": -0.164, "standard_error": 0.07, "cells": 128, "mean_from_the_stack_with_no_layer": 0.1}, "r2SCAN": {"vacuum_step_hafnia_less_silica_eV": -1.857, "slab_gap_eV": 4.012, "highest_filled_state_shares": {"O": 0.94, "Si": 0.0, "Hf": 0.05, "Gd": 0.01, "Ta": 0.0}, "lowest_empty_state_shares": {"O": 0.16, "Si": 0.0, "Hf": 0.66, "Gd": 0.01, "Ta": 0.17}, "threshold_shift_V": 0.154, "largest_force_left_eV_per_angstrom": 0.371, "dopants": {"Gd": {"effective_coordination_number": 4.48, "oxygen_bond_angstrom": 2.234, "share_of_its_oxygens_on_Si": 0.38, "share_of_its_oxygens_on_Hf": 0.46}, "Ta": {"effective_coordination_number": 4.76, "oxygen_bond_angstrom": 1.929, "share_of_its_oxygens_on_Si": 0.11, "share_of_its_oxygens_on_Hf": 0.79}}, "Si_O_Si_bridges": 44, "oxygens_on_one_Si": 8, "O_O_bonds": 0}, "structure_from_the_learned_potentials": {"cell_angstrom": [10.5, 10.5, 29.0], "elements": "O O O O O Si Si Si Si O Si Si O O O O O O O O Si Si O O Si Si O O O O Si O O Si Si O O Si O O Si Si Si Si O Si O O O O O O Si Si O O O Si O O O O O Si O O O O O Si O O Hf O Hf Hf Hf Hf O O O O O O O O O O O Hf O O O O O O O O O O O O O O Hf Hf Hf O O O O O Hf Hf Hf O O O O O Hf Hf Hf Hf Hf Hf O Hf O Hf Hf O O O O O Hf Hf O O Hf O O O O O Gd O O Ta Gd Ta O O Gd Ta O O O O O O O Gd Ta O O O", "tags": "011010011110010011100101011000111100001111111011100001110000000000111001221111211121211221222121121212211212212121211212122122221122111121222112111111111111111111111111", "positions_angstrom": [[1.5, 6.109, 8.371], [0.253, 1.627, 11.447], [1.931, 8.47, 14.232], [9.453, 1.032, 5.044], [10.339, 4.817, 11.873], [4.208, 8.184, 6.049], [9.647, 2.476, 5.839], [10.282, 8.674, 11.369], [2.449, 9.057, 12.783], [3.43, 10.298, 12.847], [7.352, 4.0, 9.343], [3.072, 6.487, 8.237], [7.533, 4.379, 7.74], [8.78, 3.602, 9.989], [8.498, 3.562, 5.425], [2.8, 2.696, 7.363], [2.292, 1.472, 9.702], [0.918, 3.639, 9.878], [5.512, 7.21, 11.409], [9.347, 2.106, 7.402], [7.524, 4.675, 6.154], [10.091, 4.474, 10.35], [7.769, 8.031, 7.482], [2.54, 2.929, 11.952], [6.704, 9.218, 7.512], [0.122, 6.898, 8.737], [6.64, 5.541, 13.052], [3.265, 4.152, 5.278], [8.193, 6.123, 5.769], [9.105, 8.671, 5.242], [1.516, 2.426, 10.773], [8.033, 1.655, 11.662], [9.252, 0.701, 9.496], [6.521, 1.768, 11.051], [9.963, 10.041, 5.555], [0.976, 9.902, 5.036], [5.645, 8.907, 6.327], [2.952, 1.328, 8.227], [5.527, 2.215, 12.199], [1.162, 9.353, 11.88], [5.818, 5.6, 11.629], [4.056, 7.71, 10.87], [9.337, 0.915, 11.08], [3.417, 3.994, 12.86], [9.73, 7.572, 12.416], [2.338, 2.895, 5.806], [9.22, 9.874, 11.559], [3.605, 6.667, 9.742], [6.636, 5.139, 10.296], [3.351, 7.867, 7.402], [0.69, 3.065, 5.674], [9.98, 10.101, 7.177], [4.397, 5.188, 5.917], [5.01, 10.159, 9.571], [5.871, 9.012, 8.85], [4.392, 4.848, 11.86], [5.934, 4.643, 5.714], [2.359, 10.478, 5.651], [3.961, 5.355, 7.485], [3.424, 9.337, 5.229], [2.252, 0.192, 7.283], [2.692, 1.472, 5.056], [4.458, 0.77, 8.491], [8.807, 7.499, 6.376], [10.143, 7.243, 7.239], [4.354, 6.725, 5.302], [0.112, 8.124, 9.839], [9.736, 5.769, 9.434], [6.487, 2.657, 9.665], [9.003, 0.622, 7.959], [7.481, 0.161, 7.529], [3.911, 9.24, 10.335], [3.99, 5.01, 23.536], [5.14, 3.259, 23.96], [8.991, 8.408, 20.024], [7.681, 1.542, 19.727], [9.529, 10.136, 17.459], [2.102, 1.612, 16.579], [10.39, 3.268, 23.964], [2.36, 1.464, 18.59], [9.735, 6.605, 20.276], [1.354, 3.366, 20.334], [2.698, 3.266, 23.911], [4.638, 5.25, 18.976], [5.46, 5.01, 22.146], [9.378, 0.227, 19.803], [7.754, 0.856, 17.804], [5.459, 8.512, 22.144], [10.386, 10.267, 23.959], [5.907, 9.611, 18.551], [7.945, 10.266, 23.91], [7.987, 8.515, 21.952], [5.461, 1.513, 22.141], [6.785, 10.261, 20.353], [2.695, 10.263, 23.907], [0.013, 1.444, 17.665], [6.16, 0.002, 14.145], [2.739, 1.518, 21.952], [9.288, 2.946, 19.794], [2.737, 8.517, 21.947], [3.44, 0.998, 15.346], [5.137, 10.262, 23.957], [5.135, 6.76, 23.959], [5.37, 7.826, 18.078], [4.589, 1.156, 13.709], [1.325, 10.268, 22.434], [3.578, 1.114, 20.065], [7.988, 5.014, 21.955], [10.386, 6.764, 23.96], [7.253, 6.431, 15.947], [7.943, 6.768, 23.91], [8.405, 5.376, 18.152], [6.579, 3.262, 22.434], [0.396, 1.655, 19.579], [1.329, 3.268, 22.436], [1.104, 10.242, 16.293], [2.005, 6.76, 20.26], [7.99, 1.518, 21.953], [4.021, 9.701, 19.533], [7.947, 3.266, 23.911], [8.651, 4.954, 20.028], [3.988, 8.511, 23.533], [9.238, 8.515, 23.538], [2.701, 4.889, 19.764], [6.575, 6.762, 22.435], [9.241, 5.014, 23.539], [2.694, 6.767, 23.903], [3.993, 1.512, 23.535], [0.214, 8.794, 18.91], [6.409, 6.218, 18.1], [6.576, 10.263, 22.434], [0.21, 8.517, 22.148], [1.296, 6.319, 15.71], [6.776, 3.38, 20.157], [1.623, 10.465, 20.389], [9.387, 5.806, 14.457], [9.242, 1.517, 23.539], [2.179, 8.604, 19.517], [0.211, 1.521, 22.148], [2.739, 5.012, 21.95], [1.324, 6.766, 22.431], [7.07, 6.526, 20.082], [5.608, 10.284, 16.744], [0.209, 5.016, 22.146], [3.737, 3.181, 17.175], [5.392, 1.449, 18.947], [0.676, 6.083, 13.299], [8.651, 10.274, 15.636], [1.486, 3.29, 15.738], [5.086, 3.356, 18.491], [9.56, 6.063, 16.535], [1.435, 8.407, 16.081], [6.657, 2.384, 15.344], [3.909, 3.177, 20.085], [7.906, 7.127, 13.862], [6.959, 0.611, 15.752], [3.048, 7.66, 12.148], [2.532, 8.19, 17.559], [10.086, 8.178, 16.41], [2.47, 4.954, 13.76], [4.267, 3.258, 14.038], [6.029, 0.292, 10.619], [4.251, 5.519, 15.884], [5.982, 4.452, 15.1], [2.545, 4.844, 16.111], [6.318, 4.209, 17.355], [1.932, 5.054, 17.911], [7.999, 8.725, 18.344]]}, "structure_after_r2SCAN": {"cell_angstrom": [10.5, 10.5, 29.0], "elements": "O O O O O Si Si Si Si O Si Si O O O O O O O O Si Si O O Si Si O O O O Si O O Si Si O O Si O O Si Si Si Si O Si O O O O O O Si Si O O O Si O O O O O Si O O O O O Si O O Hf O Hf Hf Hf Hf O O O O O O O O O O O Hf O O O O O O O O O O O O O O Hf Hf Hf O O O O O Hf Hf Hf O O O O O Hf Hf Hf Hf Hf Hf O Hf O Hf Hf O O O O O Hf Hf O O Hf O O O O O Gd O O Ta Gd Ta O O Gd Ta O O O O O O O Gd Ta O O O", "tags": "011010011110010011100101011000111100001111111011100001110000000000111001221111211121211221222121121212211212212121211212122122221122111121222112111111111111111111111111", "positions_angstrom": [[1.5, 6.109, 8.371], [0.251, 1.664, 11.433], [1.979, 8.436, 14.168], [9.453, 1.032, 5.044], [10.48, 4.804, 11.795], [4.208, 8.184, 6.049], [9.647, 2.476, 5.839], [10.299, 8.715, 11.35], [2.484, 9.075, 12.74], [3.513, 10.279, 12.83], [7.347, 4.027, 9.342], [3.072, 6.487, 8.237], [7.533, 4.379, 7.74], [8.762, 3.628, 10.012], [8.498, 3.562, 5.425], [2.8, 2.696, 7.363], [2.274, 1.436, 9.686], [0.886, 3.594, 9.754], [5.497, 7.22, 11.423], [9.347, 2.106, 7.402], [7.524, 4.675, 6.154], [10.112, 4.472, 10.292], [7.769, 8.031, 7.482], [2.558, 2.961, 11.829], [6.704, 9.218, 7.512], [0.126, 6.913, 8.732], [6.749, 5.575, 13.002], [3.265, 4.152, 5.278], [8.193, 6.123, 5.769], [9.105, 8.671, 5.242], [1.5, 2.431, 10.706], [8.048, 1.683, 11.658], [9.247, 0.7, 9.497], [6.53, 1.787, 11.071], [9.963, 10.041, 5.555], [0.976, 9.902, 5.036], [5.645, 8.907, 6.327], [2.952, 1.328, 8.227], [5.608, 2.211, 12.294], [1.191, 9.394, 11.846], [5.871, 5.629, 11.618], [4.057, 7.705, 10.847], [9.346, 0.939, 11.075], [3.458, 3.905, 12.801], [9.758, 7.598, 12.376], [2.338, 2.895, 5.806], [9.239, 9.91, 11.58], [3.625, 6.639, 9.736], [6.646, 5.204, 10.253], [3.351, 7.867, 7.402], [0.69, 3.065, 5.674], [9.98, 10.101, 7.177], [4.397, 5.188, 5.917], [5.012, 10.166, 9.572], [5.892, 9.024, 8.866], [4.507, 4.779, 11.899], [5.934, 4.643, 5.714], [2.359, 10.478, 5.651], [3.961, 5.355, 7.485], [3.424, 9.337, 5.229], [2.252, 0.192, 7.283], [2.692, 1.472, 5.056], [4.458, 0.77, 8.491], [8.807, 7.499, 6.376], [10.143, 7.243, 7.239], [4.354, 6.725, 5.302], [0.102, 8.153, 9.818], [9.732, 5.778, 9.408], [6.46, 2.704, 9.71], [9.003, 0.622, 7.959], [7.481, 0.161, 7.529], [3.912, 9.232, 10.315], [4.28, 4.811, 23.366], [5.43, 3.06, 23.79], [9.324, 8.229, 19.877], [7.927, 1.364, 19.555], [9.71, 9.959, 17.3], [2.18, 1.431, 16.452], [10.68, 3.07, 23.794], [2.543, 1.276, 18.42], [9.973, 6.389, 20.025], [1.617, 3.159, 20.176], [2.988, 3.068, 23.741], [4.85, 4.993, 18.755], [5.751, 4.812, 21.976], [9.618, 0.044, 19.624], [7.932, 0.674, 17.626], [5.75, 8.313, 21.974], [10.677, 10.069, 23.789], [6.127, 9.37, 18.489], [8.235, 10.068, 23.74], [8.277, 8.317, 21.782], [5.751, 1.315, 21.972], [7.028, 10.111, 20.208], [2.986, 10.065, 23.737], [0.17, 1.303, 17.526], [6.273, -0.35, 14.005], [3.03, 1.32, 21.782], [9.527, 2.745, 19.633], [3.028, 8.319, 21.777], [3.598, 0.757, 15.352], [5.427, 10.064, 23.787], [5.425, 6.562, 23.789], [5.592, 7.577, 18.194], [4.755, 1.034, 13.775], [1.616, 10.07, 22.264], [3.785, 0.945, 19.887], [8.279, 4.816, 21.785], [10.676, 6.566, 23.79], [7.391, 6.337, 15.952], [8.234, 6.57, 23.74], [8.527, 5.061, 18.0], [6.869, 3.064, 22.265], [0.615, 1.473, 19.43], [1.619, 3.07, 22.266], [1.185, 10.076, 16.206], [2.265, 6.562, 20.102], [8.28, 1.319, 21.784], [4.262, 9.54, 19.434], [8.237, 3.067, 23.741], [8.864, 4.746, 19.864], [4.278, 8.313, 23.363], [9.528, 8.317, 23.368], [2.933, 4.695, 19.577], [6.865, 6.564, 22.265], [9.532, 4.816, 23.369], [2.984, 6.569, 23.733], [4.283, 1.314, 23.365], [0.51, 8.624, 18.79], [6.591, 5.955, 17.956], [6.867, 10.065, 22.264], [0.5, 8.319, 21.978], [1.477, 6.201, 15.637], [7.038, 3.145, 20.048], [1.878, 10.285, 20.236], [9.5, 5.798, 14.368], [9.532, 1.319, 23.369], [2.466, 8.419, 19.392], [0.501, 1.322, 21.978], [3.029, 4.814, 21.78], [1.614, 6.568, 22.261], [7.279, 6.224, 19.95], [5.837, 9.806, 16.608], [0.5, 4.818, 21.976], [3.861, 2.988, 16.949], [5.577, 1.23, 18.721], [0.791, 6.139, 13.193], [8.789, 9.999, 15.479], [1.585, 3.108, 15.6], [5.24, 3.104, 18.212], [9.749, 5.861, 16.458], [1.61, 8.229, 16.036], [6.371, 1.984, 15.183], [4.135, 2.97, 19.865], [7.983, 7.194, 13.907], [7.054, 0.268, 15.61], [3.017, 7.646, 12.099], [2.813, 8.088, 17.447], [10.251, 8.001, 16.369], [2.544, 4.901, 13.703], [4.177, 3.111, 14.039], [6.001, 0.326, 10.634], [4.442, 5.332, 15.73], [6.114, 4.24, 14.866], [2.721, 4.64, 15.903], [6.503, 3.945, 17.102], [2.154, 4.861, 17.754], [8.269, 8.556, 18.259]]}, "run_times": ["melt and quench of 2 cells with the learned potential PET-MAD, 64 runs (168 atoms): 2,312 to 5,656 s each on 4 vCPUs (AMD EPYC, Intel Xeon).", "r²SCAN relaxation in VASP, 128 runs (168 atoms): 1,260 to 5,704 s each on 16 vCPUs (AMD EPYC, Intel Xeon).", "HSE06 single point in VASP, 4 runs (168 atoms): 2,047 to 4,325 s each on 16 vCPUs (AMD EPYC)."]}